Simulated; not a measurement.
{"formula": "Rh2PdGa2", "space_group": "P4/mbm", "property": "Bader charges", "method": {"name": "r²SCAN, with Bader's analysis of the density", "program": "our DFT code", "known_error": "In our tests on over 100 crystals, our DFT code's and VASP's mean charges of an element differed by 0.01 e in the median, and by about 0.3 e at most, in perchlorates, where our DFT code's match a calculation with all the electrons."}, "notes": ["A Bader charge is not an oxidation state: in a salt it's usually smaller, and in an alloy it also counts how the atoms share the space.", "Our own script averages the atoms' charges, and gives any maximum of the density on a bond between two like atoms of a non-metal or metalloid to those atoms.", "Electrons between the atoms, as in an electride, count as an atom's unless the density has a maximum there."], "structure": {"cell": {"a": 7.01, "c": 2.917}, "sites": [["Rh", "4g", 0.1494, 0.6494, 0], ["Pd", "2b", 0, 0, 0.5], ["Ga", "4h", 0.3517, 0.8517, 0.5]], "relaxed_in": "r²SCAN", "starting_structure": "a calculated one from the Alexandria database"}, "values": {"mean_charges_e": {"Rh": -0.51, "Pd": -0.19, "Ga": 0.6}, "mean_basin_volumes_Å3": {"Rh": 16.4, "Pd": 16.9, "Ga": 11.0}}, "ground_state": {"method": "r²SCAN", "program": "our DFT code", "energy_above_hull_meV_per_atom": 78, "magnetic_order": "none"}, "run_times": {"this_property": ["Our DFT code, r²SCAN single point with Bader charges (10 atoms, 600 k-points): 29 s on 4 vCPUs (AMD EPYC)."]}}